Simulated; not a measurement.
{"series": "Ru(acac)2(CO)2* → Ru(acac)(CO)2* + acac* (acac is acetylacetonate, C5H7O2) on Ru(0001)", "what_changes": "the layer that covers the face", "about": "These values are gathered from the members' own records, and the series may have further members that aren't given here. A pair of members is compared in the methods that have both. The methods disagree on it if two put it in opposite orders, each by more than any stated margin, and it's otherwise too close to tell if one is within that margin. Signs are counted likewise. A percentage is null where the mean size is within the margin. Agreement between methods doesn't show that they're right.", "quantities": [{"quantity": "the top above the free molecule, in eV", "methods_and_checks": ["Plane-wave PAW DFT. rev-vdW-DF2 made the structures and vibrations, from starts that learned potentials proposed, and r²SCAN+rVV10, optB88-vdW and RPBE are single points on those structures. optB88-vdW is close kin to rev-vdW-DF2, so their agreement shows little. RPBE has no dispersion, so it binds large fragments too weakly, to the slab and to each other. A star marks what is adsorbed. Energies are electronic, with no zero-point energy unless they say so. PET-MAD ran with D3 dispersion. A covered cell keeps its whole layer, and no barrier to getting through that is counted. Against 15 barriers of small molecules on Ru, Rh, Ir and NiAl, derived from measurements (three are those of functionals that match molecular beams, one of them RPBE), the mean absolute error was 0.41 eV (46% of the mean size) in rev-vdW-DF2, 0.50 (55%) in r²SCAN+rVV10, 0.35 (39%) in optB88-vdW and 0.16 (18%) in RPBE. On average rev-vdW-DF2 put the 7 from the gas 0.56 eV (77%) too low, the 5 splittings on the surface 0.29 eV (31%) too low and the 3 recombinations 0.28 eV (22%) too high. In rev-vdW-DF2, 29 differences between them of over 0.2 eV (0.87 on average) were 58% off, and 86% had the right sign. So rev-vdW-DF2 missed our pass mark (0.2 eV and 25%, with differences under 50% off and 85% right in sign). RPBE met it. Trends between faces are barely tested. No measured case had a halogen, a precursor or a large ligand, or was on Mo or a silicide. That check is of clean faces. Among spectators only two values were checked, water's binding among O on Ru and CO's barrier to burning among O on Rh (with 0.44 of a layer, against the measured 0.5), and the mean absolute error was 0.18 eV (20% of the mean size) in rev-vdW-DF2, 0.33 (37%) in r²SCAN+rVV10, 0.18 (21%) in optB88-vdW and 0.27 (30%) in RPBE. These are too few for a pass."], "members": [{"member": "none", "note": "The reactants are still whole on both sides of this saddle, so it only changes how they're bound.", "rev-vdW-DF2": -2.18, "r²SCAN+rVV10": -2.94, "optB88-vdW": -2.14, "RPBE": 1.31}, {"member": "acac*, 2 in the cell, or 1.3 a nm² (acac is acetylacetonate, C5H7O2)", "note": "The saddle's mode hardly changes the reacting Ru–O distance, so it's mainly another motion, such as a turn, a slide or an approach to the slab. Its own record lists doubts.", "rev-vdW-DF2": -1.77, "r²SCAN+rVV10": -2.45, "optB88-vdW": -1.86, "RPBE": 1.64}, {"member": "NH*, 6 in the cell, or 3.8 a nm²", "note": "The reactants are still whole on both sides of this saddle, so it only changes how they're bound. Its own record lists doubts.", "rev-vdW-DF2": -1.63, "r²SCAN+rVV10": -2.12, "optB88-vdW": -1.52, "RPBE": 1.94}, {"member": "CH3*, 8 in the cell, or 5.0 a nm²", "note": "Its own record lists doubts.", "rev-vdW-DF2": -0.11, "r²SCAN+rVV10": -0.49, "optB88-vdW": -0.46, "RPBE": 3.5}, {"member": "H*, 8 in the cell, or 5.0 a nm²", "note": "The reactants are still whole on both sides of this saddle, so it only changes how they're bound. Its own record lists doubts.", "rev-vdW-DF2": -2.01, "r²SCAN+rVV10": -2.75, "optB88-vdW": -1.98, "RPBE": 1.51}, {"member": "NH*, 9 in the cell, or 5.7 a nm²", "note": "Its own record lists doubts.", "rev-vdW-DF2": -1.42, "r²SCAN+rVV10": -2.0, "optB88-vdW": -1.48, "RPBE": 1.89}, {"member": "H*, 12 in the cell, or 7.5 a nm²", "note": "The saddle's mode hardly changes the reacting Ru–O distance, so it's mainly another motion, such as a turn, a slide or an approach to the slab. Its own record lists doubts.", "rev-vdW-DF2": -1.91, "r²SCAN+rVV10": -2.44, "optB88-vdW": -1.83, "RPBE": 1.55}, {"member": "O*, 12 in the cell, or 7.5 a nm²", "note": "On the lowest proposed path DFT couldn't converge this step's saddle, so the barrier is only an estimate, which may be too high or too low. Its own record lists doubts.", "rev-vdW-DF2": -1.08, "r²SCAN+rVV10": -1.76, "optB88-vdW": -1.18, "RPBE": 2.47}, {"member": "Al*, 21 in the cell, or 13.2 a nm²", "note": "Its own record lists doubts.", "rev-vdW-DF2": -2.52, "r²SCAN+rVV10": -3.05, "optB88-vdW": -2.82, "RPBE": 0.85}, {"member": "Zn*, 25 in the cell, or 15.7 a nm²", "note": "The reactants are still whole on both sides of this saddle, so it only changes how they're bound. ", "rev-vdW-DF2": 0.56, "r²SCAN+rVV10": 0.25, "optB88-vdW": 0.28, "RPBE": 2.21}, {"member": "B*, 38 in the cell, or 23.9 a nm²", "note": "On the lowest proposed path DFT couldn't converge this step's saddle, so the barrier is only an estimate, which may be too high or too low. Its own record lists doubts.", "rev-vdW-DF2": -0.14, "r²SCAN+rVV10": -0.11, "optB88-vdW": -0.23, "RPBE": 2.53}], "agreement": {"margin": 0.05, "all methods but RPBE": {"on_each_member's_sign": {"agree": 11, "disagree": 0}, "on_each_pair's_order": {"agree": 52, "disagree": 0, "too_close_to_tell": 3}}, "all methods": {"on_each_member's_sign": {"agree": 1, "disagree": 10}, "on_each_pair's_order": {"agree": 48, "disagree": 4, "too_close_to_tell": 3}}, "r²SCAN+rVV10 against rev-vdW-DF2": {"on_each_member's_sign": {"agree": 11, "disagree": 0}, "on_each_pair's_order": {"agree": 53, "disagree": 0, "too_close_to_tell": 2}, "mean_difference": -0.514, "mean_absolute_difference_as_percent_of_the_mean_size": 37.2, "mean_absolute_difference_in_changes_between_members_as_percent_of_their_mean_size": 22.4}, "optB88-vdW against rev-vdW-DF2": {"on_each_member's_sign": {"agree": 11, "disagree": 0}, "on_each_pair's_order": {"agree": 52, "disagree": 0, "too_close_to_tell": 3}, "mean_difference": -0.0918, "mean_absolute_difference_as_percent_of_the_mean_size": 10.0, "mean_absolute_difference_in_changes_between_members_as_percent_of_their_mean_size": 16.2}, "RPBE against rev-vdW-DF2": {"on_each_member's_sign": {"agree": 1, "disagree": 10}, "on_each_pair's_order": {"agree": 49, "disagree": 3, "too_close_to_tell": 3}, "mean_difference": 3.24, "mean_absolute_difference_as_percent_of_the_mean_size": 232.3, "mean_absolute_difference_in_changes_between_members_as_percent_of_their_mean_size": 46.3}}}]}